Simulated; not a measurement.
{"formula": "CdFe2O4", "space_group": "Fd-3m", "property": "the band gap in the modified Becke–Johnson potential, a semilocal stand-in for a hybrid", "method": {"name": "the mBJ potential, starting from the crystal as relaxed in r²SCAN+U (U = 2.5 eV on Fe)", "program": "VASP 6.6.1", "run_in": "mBJ", "in_general": "Tran and Blaha's potential (2009) is made for gaps. It is self-consistent on the ground state's structure and magnetic order, without spin–orbit coupling. In our tests against measured gaps, it erred by 0.2 eV without bias for 29 common s–p semiconductors, where r²SCAN was 0.55 too low. mBJ averaged 0.7 too low for wide-gap insulators, 0.4 for empty d shells and 1.3 for copper(I). Open d shells can be far off. VASP gives the potential and its levels, and our own scripts find the band edges.", "caveats": ["The authors of mBJ fitted its two parameters to the measured band gaps of 23 solids, and this crystal may have been among them."]}, "structure": {"origin_choice": 2, "cell": {"a": 8.733}, "sites": [["Cd", "8a", 0.125, 0.125, 0.125], ["Fe", "16d", 0.5, 0.5, 0.5], ["O", "32e", 0.2673, 0.2673, 0.2673]], "relaxed_in": "r²SCAN+U (U = 2.5 eV on Fe)", "starting_structure": "a calculated one from the Materials Project"}, "values": {"band_gap_in_mBJ_in_eV": 2.43, "excess_of_the_least_direct_gap_over_the_band_gap_in_mBJ_in_eV": 0.06}, "notes_on_the_results": {"notes": ["Band gap in mBJ, by VASP, on the structure and in the magnetic order that r²SCAN+U gave: 2.43 eV, indirect. The least direct gap is 2.49 eV. That is in the zone of the magnetic cell, which is twice as large as the crystal's primitive cell and folds its bands.", "The potential's strength c, which follows from the cell's mean of |∇ρ|/ρ, is 1.42. Becke and Johnson's own potential has c = 1.", "Band gap in r²SCAN+U itself, by our DFT code in the ground state: 2.40 eV, indirect.", "Moments within atomic spheres in mBJ: Fe 4.06 μB (r²SCAN+U has 4.02)."]}, "run_times": {"this_calculation": ["VASP, mBJ ground state and band-edge search, including its r²SCAN start (28 atoms, 36 k-points, spin-polarised): 31 min on 16 vCPUs (AMD EPYC)."]}}